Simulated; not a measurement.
{"fragment": "SiHCl3", "formula": "SiHCl3", "face": "Ru(0001)", "about": "Part of a network of reactions for the thermal atomic layer deposition of Ru on itself. The slab was cut from the crystal at rev-vdW-DF2's lattice (a = 2.711, c = 4.276 Å), and is 6.4 Å thick, with its lowest 50% of atoms held. In rev-vdW-DF2's tests of this slab with Cl, CO and an adatom, a finer k-mesh than the energies' moved an energy of adsorption by up to 0.01 eV (0.5%), a wider cell (where the site was the same) by 0.01 eV (0.6%), and more held layers by 0.07 eV (3.3%), where the percentages are of those energies' mean size.", "method": "Plane-wave PAW DFT. rev-vdW-DF2 made the structures and vibrations, from starts that learned potentials proposed, and r²SCAN+rVV10, optB88-vdW and RPBE are single points on those structures. optB88-vdW is close kin to rev-vdW-DF2, so their agreement shows little, and RPBE has no dispersion, so it binds large fragments too weakly. A star marks what is adsorbed. Each fragment is alone in its cell on a clean face, where a film that grows is crowded and rough. Energies are electronic, with no zero-point energy unless they say so. The slab is Ru64, with its lowest 32 atoms held, in a cell of 1.02 nm² by 25 Å, with a dipole correction. Its k-mesh is 2×2 shifted for structures and 3×3 shifted for energies, which are extrapolated from a Gaussian smearing of 0.2 eV. Each energy had a search for lower electronic states. rev-vdW-DF2's also tested for a magnet, and the other methods have spin only where it found one. Free molecules and solids were relaxed in rev-vdW-DF2 too, in cells and meshes of their own, and each method has one cutoff for them and the slab. Atoms count as bonded within 1.22 times the sum of their covalent radii plus 0.1 Å, and hollows of different stacking aren't told apart. Wavenumbers are with the slab held still, so by the reduced mass the stretch of a bond to one of its atoms is too low, by up to about half where that atom is much the lighter.", "search": "The learned potential PET-MAD relaxed 112 starts, which were made by bringing the free molecule down onto the face, so a form that lies behind a barrier isn't among them. It then tried 64 changes to the lowest. Another learned potential relaxed 144 more starts. DFT relaxed 5 of the proposed structures.", "known_errors": ["Against 9 binding energies of H, O and small molecules on Ru, Rh and Ir, derived from measurements, the mean absolute error was 0.33 eV (29% of the mean size) in rev-vdW-DF2, 0.49 (43%) in r²SCAN+rVV10, 0.33 (29%) in optB88-vdW and 0.29 (25%) in RPBE. In rev-vdW-DF2, all of them were too strong. RPBE's error is mostly that of NH₃ and two alkanes, which it binds too weakly or not at all. In rev-vdW-DF2, 7 differences between them of over 0.2 eV (0.61 on average) were 25% off, and 100% had the right sign. So rev-vdW-DF2 missed our pass mark (0.2 eV and 25%, with differences under 50% off and 85% right in sign). Trends between faces are barely tested. No measured case had a halogen, a precursor or a large ligand, or was on Mo or a compound.", "A random 75 early fragments were searched again, about three times as hard and from another seed. In rev-vdW-DF2 that found a state over 0.1 eV lower (3% of a mean formation energy) in 6 of them, by at most 0.8 eV. The larger ones among them had had about 50 to 65 starts on PET-MAD, where later ones have 112."], "first_starts_that_became_something_else_on_PET-MAD": {"SiCl3* + H*": 47, "SiCl2* + Cl* + H*": 3, "SiCl* + 2 Cl* + H*": 1}, "adsorption_energy_eV": {"reaction": "SiHCl3(g) → SiHCl3*", "rev-vdW-DF2": -0.57, "r²SCAN+rVV10": -0.82, "optB88-vdW": -0.6, "RPBE": 0.76, "range": "1.58 eV, 230% of their mean size (0.25 eV without RPBE)", "signs": "differ, but only by RPBE's"}, "formation_energy_eV": {"reaction": "3 HCl(g) + SiH4(g) → SiHCl3* + 3 H2(g)", "rev-vdW-DF2": -2.99, "r²SCAN+rVV10": -3.36, "optB88-vdW": -3.1, "RPBE": -1.38, "range": "1.98 eV, 73% of their mean size (0.37 eV without RPBE)", "signs": "agree"}, "desorption": {"about": "Whole, by detailed balance with an ideal gas, assuming that every collision sticks with no barrier, on 15 sites a nm². It may react sooner. The adsorbate's atoms vibrate harmonically on a rigid slab, with imaginary modes and those under 50 cm⁻¹ raised to that, which understates the entropy of what is loosely bound.", "°C": [200, 300, 400], "rev-vdW-DF2_zero_point_change_on_adsorbing_eV": 0.0, "free_energy_of_adsorption_at_10_Pa_eV": {"rev-vdW-DF2": [0.65, 0.89, 1.13], "r²SCAN+rVV10": [0.39, 0.63, 0.87], "optB88-vdW": [0.62, 0.86, 1.1]}, "log10_rate_constant_per_s": {"rev-vdW-DF2": [10.8, 11.6, 12.2], "r²SCAN+rVV10": [8.0, 9.4, 10.3], "optB88-vdW": [10.4, 11.4, 12.0], "range": [2.8, 2.2, 1.9]}, "unbound_at_this_structure_or_too_weakly_bound_for_a_rate_in": ["RPBE"]}, "in_rev-vdW-DF2": {"bonded": "Cl to 1 Ru (×3)", "bonds_to_the_slab_Å": {"Cl1–Ru(s)": [2.68], "Cl4–Ru(s)": [2.69], "Cl5–Ru(s)": [2.68]}, "own_bonds_Å": {"Cl1–Si2": 2.06, "Si2–H3": 1.48, "Si2–Cl4": 2.06, "Si2–Cl5": 2.06}, "bader_charge_e": -0.01, "bader_charges_e": {"Cl1": -0.72, "Si2": 2.75, "H3": -0.6, "Cl4": -0.72, "Cl5": -0.72}, "work_function_eV": {"clean": 5.3, "with_it": 4.04}, "d_band_centre_of_the_bonded_atoms_when_clean_eV": -1.46, "largest_move_of_a_slab_atom_Å": 0.05, "wavenumbers_cm-1": "46 51 51 74 78 79 160 160 216 429 526 526 701 705 2215", "structure_Å": "Cl1 0.00 0.00 2.70; Si2 0.00 1.93 3.41; H3 0.00 1.93 4.89; Cl4 -1.68 2.90 2.70; Cl5 1.67 2.90 2.70; Ru(s) 0.00 0.34 0.04; Ru(s) -1.39 2.73 0.04; Ru(s) 1.38 2.73 0.04"}, "doubts": ["Some of these results are doubtful; see the notes after them."], "notes_on_the_results": {"doubts": ["In DFT 1 of its 5 starts didn't stay whole, and the lowest of those became SiCl3* + H*, so this minimum may be a high and short-lived one, whose energy is no guide to how strongly the face binds it."]}, "run_times": ["a search for a fragment's poses with the learned potential PET-MAD (69 atoms): 485 s on 16 vCPUs (Intel Xeon).", "relaxations with a learned potential, and not DFT (69 atoms): 22 s on one shared H100.", "rev-vdW-DF2 relaxation of a slab, 6 runs (64 to 69 atoms): 29 to 195 s each on 16 vCPUs (AMD EPYC, Intel Xeon).", "rev-vdW-DF2 single point on a slab, with a search for lower electronic states, 3 runs (64 to 69 atoms): 18 to 994 s each on 16 vCPUs (AMD EPYC, Intel Xeon).", "r²SCAN+rVV10 single point on a slab, with a search for lower electronic states, 2 runs (64 to 69 atoms): 115 to 129 s each on 16 vCPUs (AMD EPYC).", "optB88-vdW single point on a slab, with a search for lower electronic states, 2 runs (64 to 69 atoms): 35 to 49 s each on 16 vCPUs (AMD EPYC).", "RPBE single point on a slab, with a search for lower electronic states, 2 runs (64 to 69 atoms): 31 to 41 s each on 16 vCPUs (AMD EPYC).", "rev-vdW-DF2 force constants of an adsorbate by finite differences in the DFT code (69 atoms): 374 s on 16 vCPUs (AMD EPYC)."]}